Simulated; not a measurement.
{"formula": "Bi5Nb2O12", "space_group": "C2/m", "property": "Bader charges", "method": {"name": "r²SCAN, with Bader's analysis of the density", "program": "our DFT code", "known_error": "In our tests on over 100 crystals, our DFT code's and VASP's mean charges of an element differed by 0.01 e in the median, and by about 0.3 e at most, in perchlorates, where our DFT code's match a calculation with all the electrons."}, "notes": ["A Bader charge is not an oxidation state: in a salt it's usually smaller, and in an alloy it also counts how the atoms share the space.", "Our own script averages the atoms' charges, and gives any maximum of the density on a bond between two like atoms of a non-metal or metalloid to those atoms.", "The values leave out spin–orbit coupling.", "The remaining notes are on the crystal's structure and ground state.", "With spin–orbit coupling a gap in r²SCAN is usually too narrow, so it needn't be nearer the real one than the gap without.", "r²SCAN can choose the wrong magnetic order, or give one to a crystal that really has none."], "caution": "The crystal's structure or ground state is in some doubt; see the notes after the results.", "structure": {"cell": {"a": 12.875, "b": 6.05, "c": 7.683, "beta": 108.34}, "sites": [["Bi", "2a", 0, 0, 0], ["Bi", "4i", 0.3023, 0, 0.1495], ["Bi", "4i", 0.3116, 0, 0.6859], ["Nb", "4h", 0, 0.2326, 0.5], ["O", "4i", 0.008, 0, 0.3144], ["O", "4i", 0.4971, 0, 0.6746], ["O", "8j", 0.1522, 0.2512, 0.082], ["O", "8j", 0.16, 0.2562, 0.5991]], "relaxed_in": "r²SCAN", "starting_structure": "a calculated one from the Alexandria database"}, "values": {"mean_charges_e": {"Bi": 1.99, "Nb": 2.62, "O": -1.26}, "mean_basin_volumes_Å3": {"Bi": 18.3, "Nb": 9.6, "O": 14.5}}, "ground_state": {"method": "r²SCAN", "program": "our DFT code", "energy_above_hull_meV_per_atom": 111, "magnetic_order": "antiferromagnetic"}, "notes_on_the_results": {"notes": ["The remaining notes are on the crystal's structure and ground state.", "The ground state's band edges weren't searched for again with spin–orbit coupling, so its gap with that may be too wide.", "Where a spin is spread over several atoms, as here, the gap in r²SCAN was typically about half of HSE06's in our tests."]}, "run_times": {"this_property": ["Our DFT code, r²SCAN single point with Bader charges (38 atoms, 108 k-points, spin-polarised): 97 s on 16 vCPUs (AMD EPYC)."]}}